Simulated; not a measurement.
{"formula": "Ir2S3", "space_group": "Pbcn", "property": "point defect", "of": {"defect": "O on S's site", "site": ["S", "4c", 0, 0.5452, 0.25]}, "method": {"name": "HSE06 supercell at one k-point, with the atoms held where r²SCAN left them after a search in PBEsol, and corrected for its size", "program": "VASP 6.6.1, with our DFT code for the band gap and the permittivities, our DFT code for the step to the valence-band top, and pydefect 0.10.1 for the correction", "known_error": "This sort of defect wasn't checked systematically, but donors' levels deeper than 0.1 eV were 0.3 eV from measured ones on average, and anion vacancies' 0.5 eV. Any check of this hybrid's levels against measurement, here or in the notes, used r²SCAN's step from the supercell's highest filled level to the valence-band top. None was repeated with the hybrid's own step, which is used here. That step is calculated in our DFT code, and is taken to be the same in VASP."}, "notes": ["An electron that might trap itself beside it wasn't sought. Only the nearest neighbours are listed, so longer bonds may be left out."], "caution": "Some of these results are doubtful; see the notes after them.", "structure": {"cell": {"a": 8.502, "b": 6.027, "c": 6.167}, "sites": [["Ir", "8d", 0.1078, 0.2493, 0.0297], ["S", "4c", 0, 0.5452, 0.25], ["S", "8d", 0.1502, 0.1093, 0.391]], "relaxed_in": "r²SCAN", "starting_structure": "a calculated one from the Materials Project"}, "values": {"host_band_gap_eV": 1.78, "stable_charges": [0], "further_charges_may_be_stable": true, "transition_levels": []}, "ground_state": {"method": "r²SCAN", "program": "our DFT code", "energy_above_hull_meV_per_atom": 0, "magnetic_order": "none"}, "notes_on_the_results": {"notes": ["Charges from +2 to −2 were calculated, in a supercell of 80 atoms whose images lie 12.1 Å apart. There, at one mean-value k-point, away from Γ, VASP relaxed 14 defect structures with PBEsol, and then, with r²SCAN, the best at each charge that the defect held. A relaxation stops, often at its first step in the second functional, once it is predicted to gain under 4 meV more in the first or 8 meV in the second, and that gain is counted. One that runs out of steps may have up to 50 meV left. The size correction (after Kumagai and Oba) uses a static permittivity of 16.7 to 18.4 by axis. Of two sites it is on the one that is lowest at a charge of 0, by 0.37 eV in PBEsol. Its other charges were started only there, and on another site its levels may differ.", "VASP then ran HSE06 on three of the defect's structures and on the perfect cell, with the atoms held. Those are the states that were stable in r²SCAN or might become so, and the hybrid hasn't tested any other charge. The valence-band top is the perfect cell's highest level, moved by HSE06's own step from its k-point to the true top, and the gap of 1.8 eV is HSE06's by our DFT code. These values leave out spin–orbit coupling, which narrows the ground state's gap by 0.04 eV. The step from the perfect cell's highest filled level to the valence-band top is 0.34 eV, by two HSE06 runs in our DFT code on r²SCAN's structures: the perfect supercell at its one k-point, and the crystal's own cell on a k-mesh. Having only one k-point shifts that level, usually downwards through the exact exchange, and counting the step from it cancels that error.", "A carrier is widely spread in the hybrid. In so small a cell its exchange with itself and the size correction then make its level too deep, so that isn't settled.", "A charge of −1 isn't counted, since its last carriers are probably the band's own, which only so small a cell holds near the defect.", "As the Fermi level rises through the gap, the defect's charge seems to go from 0 to −1. (0/−1) isn't settled, and came out 1.59 eV above the valence-band top and 0.18 eV below the conduction-band bottom. No positive state was found to be stable in the gap.", "Counting from the valence-band top, the study from r²SCAN's energies, in the same gap, has no level in the gap.", "At a charge of 0, it has 4 Ir at 2.22 to 2.42 Å, where S had 4 Ir at 2.31 to 2.42 Å. At a charge of −1, with one unpaired electron and 61% of the atoms' spin on four Ir, it has 4 Ir at 2.21 to 2.44 Å, where S had 4 Ir at 2.31 to 2.42 Å.", "At a charge of −1 a carrier has a wide orbital, which in so small a cell gains up to 0.10 eV too much by exchange with itself, so it may be bound that much less.", "Another form of this crystal is 1 meV per atom lower, so this one may be unstable to a distortion that this supercell can't hold.", "The remaining notes are on the crystal's structure and ground state.", "At its size, the gap in r²SCAN is typically 20 to 40% too narrow, by our tests, and can be under half the real one."]}, "run_times": {"this_property": ["Our DFT code, r²SCAN single point (20 atoms, 36 k-points): 16 s on 4 vCPUs (AMD EPYC).", "Our DFT code, HSE06 single point with band energies (20 atoms, 64 k-points, bands at 3 k-points): 4.0 min on 16 vCPUs (AMD EPYC).", "Our DFT code, r²SCAN single point with band energies (20 atoms, 64 k-points, bands at 4 k-points): 18 s on 4 vCPUs (AMD EPYC).", "Our DFT code, r²SCAN DFPT Γ-point phonons, permittivity and Born charges with their ground state (20 atoms, 72 k-points, further k-points of its own for the field's response): 2.4 min on 16 vCPUs (AMD EPYC).", "pydefect, finite-size charge corrections, 16 runs: 2 to 3 s each on 4 vCPUs, summing to 36 s.", "Our DFT code, HSE06 single point of the perfect supercell for the step to the valence-band top (80 atoms, 1 k-point): 35 s on 16 vCPUs (Intel Xeon).", "Our DFT code, HSE06 single point with band edges for the step to the valence-band top (20 atoms, 48 k-points): 38 s on 16 vCPUs (Intel Xeon).", "Its runs, timed or not, include those on the perfect crystal, and the semilocal search for the defect's structures."]}}